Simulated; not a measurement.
{"formula": "SiO2", "space_group": "C2/c", "property": "Seebeck coefficient against doping and temperature", "of": {"carriers": "holes"}, "method": {"name": "Boltzmann equation at a constant relaxation time, on r²SCAN's bands with spin–orbit coupling", "program": "The DFT code and BoltzTraP2 26.3.1"}, "notes": ["BoltzTraP2 interpolated the bands from 160 k-points that symmetry leaves distinct, and misses further points near the edges by about 3 meV.", "Each mass is that of one parabolic band with as many holes and the same conductivity or Seebeck coefficient.", "The values without an axis are for grains of all orientations side by side. In so low a symmetry the axes are the conductivity's principal ones, which are found anew at each doping and temperature.", "While one sign of carrier conducts, the coefficient depends on how the relaxation time changes with energy, and not on its length. The second set of values has scattering in proportion to the density of states, which in doped crystals missed measurements by more, nearly always falling short, and sometimes had the wrong sign.", "Doping only moves the Fermi level in the static crystal's bands, which is crude at 10²¹ per cm³. Phonon drag and polarons are left out, and whether the crystal can be so doped or so heated isn't calculated.", "The remaining notes are on the crystal's structure and ground state.", "The gap in r²SCAN is typically 20 to 30% too narrow, by our tests."], "caution": "Some of these results are doubtful; see the notes after them.", "values": {"net_doping_per_cm3": [1e+18, 1e+19, 1e+20, 1e+21], "seebeck_coefficient_microvolt_per_K": {"300 K": [765, 567, 371, 191], "600 K": [850, 652, 454, 258], "900 K": [883, 685, 486, 288]}, "seebeck_coefficient_with_scattering_by_density_of_states_microvolt_per_K": {"300 K": [675, 477, 282, 110], "600 K": [804, 605, 408, 221], "900 K": [865, 667, 469, 276]}, "seebeck_coefficient_by_axis_microvolt_per_K": {"best conducting": {"300 K": [760, 562, 366, 189], "600 K": [852, 654, 456, 261], "900 K": [884, 686, 488, 290]}, "second": {"300 K": [768, 570, 374, 194], "600 K": [853, 654, 456, 260], "900 K": [887, 689, 491, 293]}, "third": {"300 K": [776, 577, 381, 194], "600 K": [843, 645, 447, 249], "900 K": [875, 677, 478, 280]}}, "conductivity_over_relaxation_time_1e18_per_ohm_m_s": {"300 K": [0.0048, 0.048, 0.47, 4.1], "600 K": [0.0032, 0.032, 0.32, 3.0], "900 K": [0.0026, 0.026, 0.26, 2.5]}, "conductivity_over_relaxation_time_by_axis_1e18_per_ohm_m_s": {"best conducting": {"300 K": [0.0079, 0.079, 0.77, 6.6], "600 K": [0.0052, 0.052, 0.52, 4.9], "900 K": [0.0042, 0.042, 0.42, 4.1]}, "second": {"300 K": [0.0033, 0.033, 0.32, 2.8], "600 K": [0.0022, 0.022, 0.22, 2.1], "900 K": [0.0018, 0.018, 0.18, 1.8]}, "third": {"300 K": [0.0032, 0.031, 0.31, 2.8], "600 K": [0.0021, 0.021, 0.21, 2.0], "900 K": [0.0016, 0.016, 0.16, 1.6]}}, "fermi_level_below_the_valence_band_top_eV": {"300 K": [-0.17, -0.11, -0.05, 0.02], "600 K": [-0.4, -0.28, -0.16, -0.04], "900 K": [-0.65, -0.47, -0.29, -0.11]}, "conductivity_mass_in_electron_masses": {"300 K": [5.9, 5.9, 6.0, 6.9], "600 K": [8.9, 8.9, 8.9, 9.4], "900 K": [11, 11, 11, 11]}, "seebeck_mass_in_electron_masses": {"300 K": [8.2, 8.2, 8.3, 8.9], "600 K": [7.9, 7.9, 7.9, 7.8], "900 K": [6.8, 6.8, 6.8, 6.7]}, "highest_power_factor_over_relaxation_time_1e10_W_per_m_K2_s": {"300 K": 15, "600 K": 20, "900 K": 21}, "doping_at_that_power_factor_per_cm3": {"300 K": 1e+21, "600 K": 1e+21, "900 K": 1e+21}, "seebeck_coefficient_at_that_power_factor_microvolt_per_K": {"300 K": 191, "600 K": 258, "900 K": 288}, "gap_of_these_bands_eV": 6.59}, "structure": {"cell": {"a": 13.786, "b": 4.867, "c": 8.708, "beta": 128.84}, "sites": [["Si", "4e", 0, 0.0317, 0.25], ["Si", "8f", 0.1666, 0.2518, 0.1533], ["O", "8f", 0.0638, 0.2249, 0.1853], ["O", "8f", 0.1059, 0.1607, 0.9315], ["O", "8f", 0.2121, 0.4331, 0.6867]], "relaxed_in": "r²SCAN", "starting_structure": "a measured one from the Crystallography Open Database"}, "ground_state": {"method": "r²SCAN", "program": "dft", "energy_above_hull_meV_per_atom": 0, "magnetic_order": "none"}, "notes_on_the_results": {"notes": ["The holes are so heavy that they may hop rather than move in bands, which the calculation assumes.", "The bands have a gap of 6.59 eV, against a gap of 6.59 eV without spin–orbit coupling.", "Within 0.3 eV of their top, the valence bands have maxima at a point near k = (1, 0.36, 0) (2 valleys), at the zone-boundary point k = (1, 0, 0) (one valley, 0.14 eV lower), at the zone-boundary point k = (1, 0, 0) (one valley, 0.22 eV lower) and at a point near k = (0.12, 0.5, 0.25) (4 valleys, 0.26 eV lower). Here k is in the reciprocal axes of the conventional cell. Valleys with a barrier of under 15 meV between them count as one.", "The highest power factor is sought among the dopings of 10¹⁷ to 10²¹ per cm³ that give the coefficient the carriers' own sign, and leave the Fermi level within 0.5 eV of the gap. At 300, 600 and 900 K it is still rising at one of those limits."], "on_the_method": {"known_error": "In our only tests with gaps over 1 eV in r²SCAN, on three oxides and TiCoSb, whose gaps reach 2.2 eV, it fell short of all 14 measured coefficients, typically by a third."}}, "run_times": {"this_property": ["r²SCAN+SOC single point with band energies, 3 runs (18 atoms, 45 k-points): from 7 s (bands at 14 k-points) to 32 s (bands at 129 k-points) on 16 vCPUs (AMD EPYC), summing to 58 s.", "BoltzTraP2, band interpolation and Boltzmann transport (18 atoms, 10 bands, 160 irreducible k-points): 6 s on 4 vCPUs (Intel Xeon).", "BoltzTraP2, band interpolation and search for valleys (18 atoms, 10 bands, 160 irreducible k-points): 4 s on 4 vCPUs (Intel Xeon).", "Together these used 16 vCPU-minutes."]}}